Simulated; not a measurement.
{"material": "amorphous Sr₀.₆Ti₀.₄O₁.₀₂N₀.₂₅ on 4H-SiC", "family": "amorphous insulators on GaN and silicon carbide", "design": {"channel": "4H-SiC", "host": "Sr", "guest": "Ti", "share": 0.4, "nitrogen": 0.2}, "what": "one periodic stack of amorphous Sr₀.₆Ti₀.₄O₁.₀₂N₀.₂₅ and 4H-SiC(0001), with two interfaces", "formula": "Sr27Ti18C120H24N14O54Si120", "method": "Quenched from the melt with the learned potential PET-MAD, and partly relaxed in r²SCAN with the channel's inner planes held. The barriers use this stack's line-up, HSE06 edges for the channel, and dielectric-dependent PBE0 edges for the vibrating glass. The channel is two mirrored halves, whose backs are capped with hydrogen and face each other across a gap.", "check_against_measurements": {"summary": "Barriers for holes were compared with 18 photoemission values from three groups, mostly of simple oxides on GaN. A change of insulator within one group's values was 0.63 eV off, against 1.03 eV for predicting no change, but among the metal oxides alone it was hardly better than predicting no change. Barriers for electrons failed the same check (1.6 eV off, no better than no change), and oxynitrides, the interface's own dipole and the other properties are unchecked.", "properties": {"barrier for holes": {"bar": "missed, with an error in a change of 0.63 eV, where 0.5 was allowed and predicting no change gives 1.03", "least_change_taken_as_resolved": "0.65 eV"}}, "failed": {"barrier for electrons": "an error in a change of 1.63 eV, against a bar of 0.50 and 1.60 for predicting no change"}}, "known_limit": "Against 12 measured cases on GaN and SiC, ten of this method's conduction edges were within about 0.8 eV, as often high as low. MgO's was about 3 eV too low, and that of an oxide of Al and Ti 1.5 eV too high. So a change in the barrier for electrons between insulators was no better than predicting none.", "caveats": ["By our own rule, a cell is partly crystallised if its cations' strongest Bragg peak is over half a perfect crystal's. Glassy ones have 0.15 to 0.4 of it, and some lie between.", "The hybrid's gaps of these glasses can miss those of real films by about 2 eV either way. Silica's is 9.9 eV against a measured 8.9 (Afanas'ev and Stesmans, 2000), and MgO's barriers on GaN are 2.3 eV for holes and 0.1 for electrons, against a measured 1.2 and 2.8 (Supardan and colleagues, 2019)."], "quench_ps": 13.8, "partly_crystallised": false, "strongest_bragg_peak_of_the_cations": 0.463, "barriers_ev": {"electrons": -0.76, "holes": 2.352}, "r2scan_gap_at_one_k_point_ev": 0.078, "largest_force_left_ev_angstrom": 0.137, "structure_from_learned_potential": {"lattice_angstrom": [[9.228, 5.328, 0.0], [-9.228, 5.328, 0.0], [0.0, 0.0, 48.989]], "sites_fractional": [["Si", 0.9954, 0.4998, 0.5606], ["Si", 0.1665, 0.8358, 0.5625], ["Si", 0.9949, 0.9948, 0.5607], ["Si", 0.1687, 0.3421, 0.5614], ["Si", 0.335, 0.6692, 0.5608], ["Si", 0.3332, 0.1754, 0.5617], ["Si", 0.5106, 0.513, 0.5596], ["Si", 0.6655, 0.8314, 0.5461], ["Si", 0.5081, 0.0016, 0.5596], ["Si", 0.6638, 0.3289, 0.5608], ["Si", 0.82, 0.665, 0.5604], ["Si", 0.836, 0.1653, 0.5599], ["C", 0.1667, 0.6687, 0.5487], ["C", 0.3356, 0.0039, 0.5494], ["C", 0.1625, 0.1678, 0.5488], ["C", 0.3374, 0.5042, 0.5479], ["C", 0.4976, 0.8322, 0.5455], ["C", 0.501, 0.3377, 0.5481], ["C", 0.6672, 0.6665, 0.5427], ["C", 0.834, 0.9997, 0.5458], ["C", 0.6705, 0.1678, 0.5467], ["C", 0.8286, 0.4999, 0.5481], ["C", 0.9971, 0.8299, 0.5486], ["C", 0.0003, 0.3351, 0.5475], ["Si", 0.1662, 0.6669, 0.5089], ["Si", 0.3335, 0.0012, 0.5091], ["Si", 0.1662, 0.167, 0.509], ["Si", 0.3336, 0.5001, 0.5086], ["Si", 0.4978, 0.8328, 0.5065], ["Si", 0.4999, 0.3338, 0.5087], ["Si", 0.6668, 0.6648, 0.5054], ["Si", 0.8352, 0.0015, 0.5066], ["Si", 0.6675, 0.1679, 0.5082], ["Si", 0.8325, 0.4999, 0.5088], ["Si", 0.9999, 0.8322, 0.5088], ["Si", 0.0, 0.3341, 0.5085], ["C", 0.1667, 0.5, 0.4953], ["C", 0.3333, 0.8333, 0.4953], ["C", 0.1667, 1.0, 0.4953], ["C", 0.3333, 0.3333, 0.4953], ["C", 0.5, 0.6667, 0.4953], ["C", 0.5, 0.1667, 0.4953], ["C", 0.6667, 0.5, 0.4953], ["C", 0.8333, 0.8333, 0.4953], ["C", 0.6667, 1.0, 0.4953], ["C", 0.8333, 0.3333, 0.4953], ["C", 0.0, 0.6667, 0.4953], ["C", 0.0, 0.1667, 0.4953], ["Si", 0.1667, 0.5, 0.4566], ["Si", 0.3333, 0.8333, 0.4566], ["Si", 0.1667, 1.0, 0.4566], ["Si", 0.3333, 0.3333, 0.4566], ["Si", 0.5, 0.6667, 0.4566], ["Si", 0.5, 0.1667, 0.4566], ["Si", 0.6667, 0.5, 0.4566], ["Si", 0.8333, 0.8333, 0.4566], ["Si", 0.6667, 1.0, 0.4566], ["Si", 0.8333, 0.3333, 0.4566], ["Si", 0.0, 0.6667, 0.4566], ["Si", 0.0, 0.1667, 0.4566], ["C", 0.1667, 0.6667, 0.4437], ["C", 0.3333, 0.0, 0.4437], ["C", 0.1667, 0.1667, 0.4437], ["C", 0.3333, 0.5, 0.4437], ["C", 0.5, 0.8333, 0.4437], ["C", 0.5, 0.3333, 0.4437], ["C", 0.6667, 0.6667, 0.4437], ["C", 0.8333, 0.0, 0.4437], ["C", 0.6667, 0.1667, 0.4437], ["C", 0.8333, 0.5, 0.4437], ["C", 0.0, 0.8333, 0.4437], ["C", 0.0, 0.3333, 0.4437], ["Si", 0.1667, 0.6667, 0.4052], ["Si", 0.3333, 0.0, 0.4052], ["Si", 0.1667, 0.1667, 0.4052], ["Si", 0.3333, 0.5, 0.4052], ["Si", 0.5, 0.8333, 0.4052], ["Si", 0.5, 0.3333, 0.4052], ["Si", 0.6667, 0.6667, 0.4052], ["Si", 0.8333, 0.0, 0.4052], ["Si", 0.6667, 0.1667, 0.4052], ["Si", 0.8333, 0.5, 0.4052], ["Si", 0.0, 0.8333, 0.4052], ["Si", 0.0, 0.3333, 0.4052], ["C", 1.0, 0.5, 0.3925], ["C", 0.1667, 0.8333, 0.3925], ["C", 0.0, 0.0, 0.3925], ["C", 0.1667, 0.3333, 0.3925], ["C", 0.3333, 0.6667, 0.3925], ["C", 0.3333, 0.1667, 0.3925], ["C", 0.5, 0.5, 0.3925], ["C", 0.6667, 0.8333, 0.3925], ["C", 0.5, 1.0, 0.3925], ["C", 0.6667, 0.3333, 0.3925], ["C", 0.8333, 0.6667, 0.3925], ["C", 0.8333, 0.1667, 0.3925], ["Si", 1.0, 0.5, 0.3538], ["Si", 0.1667, 0.8333, 0.3538], ["Si", 0.0, 0.0, 0.3538], ["Si", 0.1667, 0.3333, 0.3538], ["Si", 0.3333, 0.6667, 0.3538], ["Si", 0.3333, 0.1667, 0.3538], ["Si", 0.5, 0.5, 0.3538], ["Si", 0.6667, 0.8333, 0.3538], ["Si", 0.5, 1.0, 0.3538], ["Si", 0.6667, 0.3333, 0.3538], ["Si", 0.8333, 0.6667, 0.3538], ["Si", 0.8333, 0.1667, 0.3538], ["C", 0.1667, 0.6667, 0.3409], ["C", 0.3333, 0.0, 0.3409], ["C", 0.1667, 0.1667, 0.3409], ["C", 0.3333, 0.5, 0.3409], ["C", 0.5, 0.8333, 0.3409], ["C", 0.5, 0.3333, 0.3409], ["C", 0.6667, 0.6667, 0.3409], ["C", 0.8333, 0.0, 0.3409], ["C", 0.6667, 0.1667, 0.3409], ["C", 0.8333, 0.5, 0.3409], ["C", 0.0, 0.8333, 0.3409], ["C", 0.0, 0.3333, 0.3409], ["H", 0.1667, 0.6667, 0.3191], ["H", 0.3333, 0.0, 0.3191], ["H", 0.1667, 0.1667, 0.3191], ["H", 0.3333, 0.5, 0.3191], ["H", 0.5, 0.8333, 0.3191], ["H", 0.5, 0.3333, 0.3191], ["H", 0.6667, 0.6667, 0.3191], ["H", 0.8333, 0.0, 0.3191], ["H", 0.6667, 0.1667, 0.3191], ["H", 0.8333, 0.5, 0.3191], ["H", 0.0, 0.8333, 0.3191], ["H", 0.0, 0.3333, 0.3191], ["Si", 0.999, 0.4953, 0.9975], ["Si", 0.1622, 0.8308, 0.9987], ["Si", 0.9742, 0.9885, 0.001], ["Si", 0.1642, 0.3292, 0.9985], ["Si", 0.3353, 0.6656, 0.9977], ["Si", 0.3313, 0.1623, 0.9983], ["Si", 0.5014, 0.5075, 0.9996], ["Si", 0.7054, 0.8512, 0.9989], ["Si", 0.499, 0.9995, 0.0075], ["Si", 0.6627, 0.3414, 0.9963], ["Si", 0.8334, 0.6652, 0.0008], ["Si", 0.8308, 0.1687, 0.0002], ["C", 0.1683, 0.6663, 0.0113], ["C", 0.33, 0.9962, 0.0132], ["C", 0.1605, 0.1591, 0.011], ["C", 0.3323, 0.5003, 0.0121], ["C", 0.5097, 0.8348, 0.0095], ["C", 0.4967, 0.3357, 0.0116], ["C", 0.6692, 0.6699, 0.0131], ["C", 0.8329, 0.0142, 0.0175], ["C", 0.6627, 0.1727, 0.0118], ["C", 0.8326, 0.4972, 0.012], ["C", 0.999, 0.8319, 0.0132], ["C", 1.0, 0.3334, 0.0125], ["Si", 0.1662, 0.6657, 0.0503], ["Si", 0.3318, 0.9994, 0.052], ["Si", 0.165, 0.1652, 0.0503], ["Si", 0.3324, 0.4996, 0.0508], ["Si", 0.5024, 0.8328, 0.051], ["Si", 0.4999, 0.3344, 0.0505], ["Si", 0.6673, 0.6675, 0.0513], ["Si", 0.8336, 0.0022, 0.0535], ["Si", 0.6669, 0.1691, 0.0515], ["Si", 0.8331, 0.4991, 0.0506], ["Si", 0.9999, 0.8329, 0.0513], ["Si", 0.0004, 0.3331, 0.0508], ["C", 0.1667, 0.5, 0.0641], ["C", 0.3333, 0.8333, 0.0641], ["C", 0.1667, 1.0, 0.0641], ["C", 0.3333, 0.3333, 0.0641], ["C", 0.5, 0.6667, 0.0641], ["C", 0.5, 0.1667, 0.0641], ["C", 0.6667, 0.5, 0.0641], ["C", 0.8333, 0.8333, 0.0641], ["C", 0.6667, 1.0, 0.0641], ["C", 0.8333, 0.3333, 0.0641], ["C", 0.0, 0.6667, 0.0641], ["C", 0.0, 0.1667, 0.0641], ["Si", 0.1667, 0.5, 0.1028], ["Si", 0.3333, 0.8333, 0.1028], ["Si", 0.1667, 1.0, 0.1028], ["Si", 0.3333, 0.3333, 0.1028], ["Si", 0.5, 0.6667, 0.1028], ["Si", 0.5, 0.1667, 0.1028], ["Si", 0.6667, 0.5, 0.1028], ["Si", 0.8333, 0.8333, 0.1028], ["Si", 0.6667, 1.0, 0.1028], ["Si", 0.8333, 0.3333, 0.1028], ["Si", 0.0, 0.6667, 0.1028], ["Si", 0.0, 0.1667, 0.1028], ["C", 0.1667, 0.6667, 0.1157], ["C", 0.3333, 0.0, 0.1157], ["C", 0.1667, 0.1667, 0.1157], ["C", 0.3333, 0.5, 0.1157], ["C", 0.5, 0.8333, 0.1157], ["C", 0.5, 0.3333, 0.1157], ["C", 0.6667, 0.6667, 0.1157], ["C", 0.8333, 0.0, 0.1157], ["C", 0.6667, 0.1667, 0.1157], ["C", 0.8333, 0.5, 0.1157], ["C", 0.0, 0.8333, 0.1157], ["C", 0.0, 0.3333, 0.1157], ["Si", 0.1667, 0.6667, 0.1542], ["Si", 0.3333, 0.0, 0.1542], ["Si", 0.1667, 0.1667, 0.1542], ["Si", 0.3333, 0.5, 0.1542], ["Si", 0.5, 0.8333, 0.1542], ["Si", 0.5, 0.3333, 0.1542], ["Si", 0.6667, 0.6667, 0.1542], ["Si", 0.8333, 0.0, 0.1542], ["Si", 0.6667, 0.1667, 0.1542], ["Si", 0.8333, 0.5, 0.1542], ["Si", 0.0, 0.8333, 0.1542], ["Si", 0.0, 0.3333, 0.1542], ["C", 1.0, 0.5, 0.1669], ["C", 0.1667, 0.8333, 0.1669], ["C", 0.0, 0.0, 0.1669], ["C", 0.1667, 0.3333, 0.1669], ["C", 0.3333, 0.6667, 0.1669], ["C", 0.3333, 0.1667, 0.1669], ["C", 0.5, 0.5, 0.1669], ["C", 0.6667, 0.8333, 0.1669], ["C", 0.5, 1.0, 0.1669], ["C", 0.6667, 0.3333, 0.1669], ["C", 0.8333, 0.6667, 0.1669], ["C", 0.8333, 0.1667, 0.1669], ["Si", 1.0, 0.5, 0.2056], ["Si", 0.1667, 0.8333, 0.2056], ["Si", 0.0, 0.0, 0.2056], ["Si", 0.1667, 0.3333, 0.2056], ["Si", 0.3333, 0.6667, 0.2056], ["Si", 0.3333, 0.1667, 0.2056], ["Si", 0.5, 0.5, 0.2056], ["Si", 0.6667, 0.8333, 0.2056], ["Si", 0.5, 1.0, 0.2056], ["Si", 0.6667, 0.3333, 0.2056], ["Si", 0.8333, 0.6667, 0.2056], ["Si", 0.8333, 0.1667, 0.2056], ["C", 0.1667, 0.6667, 0.2185], ["C", 0.3333, 0.0, 0.2185], ["C", 0.1667, 0.1667, 0.2185], ["C", 0.3333, 0.5, 0.2185], ["C", 0.5, 0.8333, 0.2185], ["C", 0.5, 0.3333, 0.2185], ["C", 0.6667, 0.6667, 0.2185], ["C", 0.8333, 0.0, 0.2185], ["C", 0.6667, 0.1667, 0.2185], ["C", 0.8333, 0.5, 0.2185], ["C", 0.0, 0.8333, 0.2185], ["C", 0.0, 0.3333, 0.2185], ["H", 0.1667, 0.6667, 0.2403], ["H", 0.3333, 0.0, 0.2403], ["H", 0.1667, 0.1667, 0.2403], ["H", 0.3333, 0.5, 0.2403], ["H", 0.5, 0.8333, 0.2403], ["H", 0.5, 0.3333, 0.2403], ["H", 0.6667, 0.6667, 0.2403], ["H", 0.8333, 0.0, 0.2403], ["H", 0.6667, 0.1667, 0.2403], ["H", 0.8333, 0.5, 0.2403], ["H", 0.0, 0.8333, 0.2403], ["H", 0.0, 0.3333, 0.2403], ["O", 0.3511, 0.6852, 0.5942], ["Ti", 0.8973, 0.9226, 0.8301], ["N", 0.7478, 0.6575, 0.5941], ["Sr", 0.129, 0.1685, 0.6202], ["O", 0.9225, 0.3272, 0.7401], ["Sr", 0.1839, 0.0923, 0.7571], ["O", 0.2439, 0.6617, 0.8162], ["O", 0.5828, 0.1465, 0.7178], ["N", 0.6527, 0.3566, 0.9608], ["O", 0.5445, 0.8056, 0.9224], ["O", 0.8848, 0.5683, 0.6463], ["O", 0.2544, 0.5007, 0.7239], ["Ti", 0.0164, 0.2385, 0.8304], ["O", 0.8101, 0.7773, 0.8055], ["O", 0.1648, 0.8406, 0.597], ["O", 0.7418, 0.143, 0.9029], ["Ti", 0.4412, 0.6259, 0.9332], ["Sr", 0.8306, 0.2951, 0.6217], ["O", 0.0842, 0.7204, 0.8838], ["O", 0.2735, 0.1571, 0.709], ["O", 0.1551, 0.8333, 0.9658], ["Ti", 0.6045, 0.8902, 0.6781], ["N", 0.5617, 0.0283, 0.6631], ["O", 0.7601, 0.5111, 0.8614], ["O", 0.9779, 0.8472, 0.7364], ["Ti", 0.7173, 0.0883, 0.8055], ["O", 0.5323, 0.5193, 0.916], ["O", 0.5394, 0.3041, 0.6717], ["Sr", 0.7431, 0.2722, 0.8638], ["O", 0.9728, 0.0904, 0.7319], ["O", 0.4812, 0.7158, 0.85], ["N", 0.1228, 0.6045, 0.6793], ["O", 0.8416, 0.1399, 0.5928], ["Ti", 0.2519, 0.6557, 0.7096], ["Ti", 0.9228, 0.5223, 0.6794], ["Sr", 0.6677, 0.8743, 0.6059], ["N", 0.7227, 0.0358, 0.768], ["O", 0.5142, 0.5299, 0.9658], ["O", 0.6546, 0.3074, 0.5944], ["Ti", 0.9043, 0.1738, 0.7579], ["O", 0.103, 0.1045, 0.9127], ["Sr", 0.6409, 0.4561, 0.6264], ["Ti", 0.8942, 0.6735, 0.8804], ["O", 0.3457, 0.6672, 0.9644], ["N", 0.8235, 0.0592, 0.8358], ["O", 0.9843, 0.4925, 0.594], ["Ti", 0.629, 0.1938, 0.6834], ["Ti", 0.4573, 0.4868, 0.7821], ["O", 0.6996, 0.788, 0.711], ["Sr", 0.2028, 0.5721, 0.8643], ["Ti", 0.8815, 0.9253, 0.7034], ["Sr", 0.7879, 0.5414, 0.8126], ["O", 0.5755, 0.5085, 0.7534], ["O", 0.9234, 0.5768, 0.7701], ["Ti", 0.6802, 0.5225, 0.9439], ["Ti", 0.3371, 0.2267, 0.6755], ["O", 0.2459, 0.0702, 0.6539], ["O", 0.8138, 0.0276, 0.6828], ["Sr", 0.1376, 0.5157, 0.774], ["O", 0.2751, 0.3294, 0.7821], ["N", 0.5768, 0.5799, 0.5932], ["N", 0.6796, 0.2449, 0.809], ["O", 0.3421, 0.1432, 0.9662], ["Sr", 0.697, 0.3426, 0.7513], ["N", 0.8905, 0.8384, 0.8652], ["O", 0.1677, 0.3227, 0.9657], ["N", 0.0871, 0.0775, 0.821], ["O", 0.5709, 0.7549, 0.6528], ["O", 0.4476, 0.794, 0.7045], ["Sr", 0.9797, 0.2497, 0.9319], ["O", 0.4682, 0.6691, 0.7841], ["Sr", 0.3815, 0.5335, 0.624], ["Ti", 0.4788, 0.1237, 0.8094], ["O", 0.3318, 0.1913, 0.5953], ["Sr", 0.1605, 0.028, 0.872], ["Sr", 0.985, 0.8797, 0.9393], ["O", 0.9635, 0.8732, 0.6774], ["Sr", 0.1442, 0.6586, 0.9346], ["N", 0.845, 0.9078, 0.9739], ["Sr", 0.4676, 0.9439, 0.7505], ["Sr", 0.1556, 0.6498, 0.6224], ["Sr", 0.733, 0.7978, 0.762], ["Sr", 0.0429, 0.2957, 0.6982], ["O", 0.3865, 0.1667, 0.8384], ["O", 0.5162, 0.4456, 0.8132], ["O", 0.2867, 0.3594, 0.6652], ["Sr", 0.3167, 0.2871, 0.9347], ["O", 0.5335, 0.9874, 0.5918], ["Ti", 0.2786, 0.2474, 0.8203], ["N", 0.5088, 0.9589, 0.8117], ["O", 0.1805, 0.3665, 0.5949], ["O", 0.9703, 0.9766, 0.5939], ["Ti", 0.4345, 0.7547, 0.8164], ["Sr", 0.5151, 0.511, 0.8635], ["Sr", 0.6922, 0.9158, 0.8822], ["O", 0.8341, 0.3197, 0.6762], ["O", 0.8067, 0.1545, 0.9676], ["Sr", 0.4967, 0.5497, 0.7074], ["O", 0.9983, 0.482, 0.9649], ["N", 0.1869, 0.7382, 0.736], ["Sr", 0.9519, 0.8036, 0.6259], ["N", 0.2305, 0.3398, 0.8448], ["O", 0.9761, 0.2586, 0.793], ["O", 0.2748, 0.5387, 0.9128], ["O", 0.9831, 0.364, 0.8496], ["O", 0.8203, 0.6506, 0.9676], ["Sr", 0.1858, 0.9045, 0.6926], ["Ti", 0.9866, 0.6798, 0.7394], ["Sr", 0.5992, 0.0961, 0.9417], ["O", 0.8564, 0.5543, 0.7126], ["O", 0.4105, 0.1182, 0.7751], ["O", 0.8331, 0.6297, 0.9158], ["Sr", 0.4045, 0.0485, 0.6194]]}, "structure_after_r2scan": {"lattice_angstrom": [[9.228, 5.328, 0.0], [-9.228, 5.328, 0.0], [0.0, 0.0, 48.989]], "sites_fractional": [["Si", 0.9978, 0.5011, 0.56], ["Si", 0.1668, 0.8364, 0.5621], ["Si", 0.994, 0.9949, 0.5608], ["Si", 0.1679, 0.3398, 0.5614], ["Si", 0.3368, 0.6694, 0.5603], ["Si", 0.3347, 0.174, 0.5611], ["Si", 0.5135, 0.5114, 0.5593], ["Si", 0.6651, 0.8301, 0.5521], ["Si", 0.5062, 0.9968, 0.5591], ["Si", 0.6654, 0.3281, 0.561], ["Si", 0.8206, 0.6639, 0.5601], ["Si", 0.8349, 0.1629, 0.5595], ["C", 0.1677, 0.6693, 0.5482], ["C", 0.3357, 0.0032, 0.549], ["C", 0.1636, 0.1672, 0.5487], ["C", 0.3377, 0.5023, 0.5481], ["C", 0.4963, 0.8305, 0.5447], ["C", 0.5027, 0.3362, 0.5477], ["C", 0.668, 0.6666, 0.5427], ["C", 0.8357, 0.0003, 0.5453], ["C", 0.6692, 0.1661, 0.5467], ["C", 0.8296, 0.499, 0.5479], ["C", 0.9973, 0.8302, 0.5485], ["C", 0.0006, 0.3349, 0.5474], ["Si", 0.167, 0.6674, 0.5089], ["Si", 0.3336, 0.0007, 0.5091], ["Si", 0.1658, 0.1667, 0.509], ["Si", 0.3342, 0.5001, 0.5087], ["Si", 0.4989, 0.8324, 0.5069], ["Si", 0.5005, 0.3338, 0.5086], ["Si", 0.6669, 0.6662, 0.506], ["Si", 0.834, 0.0001, 0.5072], ["Si", 0.6673, 0.1672, 0.5083], ["Si", 0.8323, 0.4996, 0.5087], ["Si", 0.9993, 0.832, 0.5089], ["Si", 0.0, 0.3335, 0.5086], ["C", 0.1667, 0.5, 0.4953], ["C", 0.3333, 0.8333, 0.4953], ["C", 0.1667, 1.0, 0.4953], ["C", 0.3333, 0.3333, 0.4953], ["C", 0.5, 0.6667, 0.4953], ["C", 0.5, 0.1667, 0.4953], ["C", 0.6667, 0.5, 0.4953], ["C", 0.8333, 0.8333, 0.4953], ["C", 0.6667, 1.0, 0.4953], ["C", 0.8333, 0.3333, 0.4953], ["C", 0.0, 0.6667, 0.4953], ["C", 0.0, 0.1667, 0.4953], ["Si", 0.1667, 0.5, 0.4566], ["Si", 0.3333, 0.8333, 0.4566], ["Si", 0.1667, 1.0, 0.4566], ["Si", 0.3333, 0.3333, 0.4566], ["Si", 0.5, 0.6667, 0.4566], ["Si", 0.5, 0.1667, 0.4566], ["Si", 0.6667, 0.5, 0.4566], ["Si", 0.8333, 0.8333, 0.4566], ["Si", 0.6667, 1.0, 0.4566], ["Si", 0.8333, 0.3333, 0.4566], ["Si", 0.0, 0.6667, 0.4566], ["Si", 0.0, 0.1667, 0.4566], ["C", 0.1667, 0.6667, 0.4437], ["C", 0.3333, 0.0, 0.4437], ["C", 0.1667, 0.1667, 0.4437], ["C", 0.3333, 0.5, 0.4437], ["C", 0.5, 0.8333, 0.4437], ["C", 0.5, 0.3333, 0.4437], ["C", 0.6667, 0.6667, 0.4437], ["C", 0.8333, 0.0, 0.4437], ["C", 0.6667, 0.1667, 0.4437], ["C", 0.8333, 0.5, 0.4437], ["C", 0.0, 0.8333, 0.4437], ["C", 0.0, 0.3333, 0.4437], ["Si", 0.1667, 0.6667, 0.4052], ["Si", 0.3333, 0.0, 0.4052], ["Si", 0.1667, 0.1667, 0.4052], ["Si", 0.3333, 0.5, 0.4052], ["Si", 0.5, 0.8333, 0.4052], ["Si", 0.5, 0.3333, 0.4052], ["Si", 0.6667, 0.6667, 0.4052], ["Si", 0.8333, 0.0, 0.4052], ["Si", 0.6667, 0.1667, 0.4052], ["Si", 0.8333, 0.5, 0.4052], ["Si", 0.0, 0.8333, 0.4052], ["Si", 0.0, 0.3333, 0.4052], ["C", 1.0, 0.5, 0.3925], ["C", 0.1667, 0.8333, 0.3925], ["C", 0.0, 0.0, 0.3925], ["C", 0.1667, 0.3333, 0.3925], ["C", 0.3333, 0.6667, 0.3925], ["C", 0.3333, 0.1667, 0.3925], ["C", 0.5, 0.5, 0.3925], ["C", 0.6667, 0.8333, 0.3925], ["C", 0.5, 1.0, 0.3925], ["C", 0.6667, 0.3333, 0.3925], ["C", 0.8333, 0.6667, 0.3925], ["C", 0.8333, 0.1667, 0.3925], ["Si", 1.0, 0.5, 0.3538], ["Si", 0.1667, 0.8333, 0.3538], ["Si", 0.0, 0.0, 0.3538], ["Si", 0.1667, 0.3333, 0.3538], ["Si", 0.3333, 0.6667, 0.3538], ["Si", 0.3333, 0.1667, 0.3538], ["Si", 0.5, 0.5, 0.3538], ["Si", 0.6667, 0.8333, 0.3538], ["Si", 0.5, 1.0, 0.3538], ["Si", 0.6667, 0.3333, 0.3538], ["Si", 0.8333, 0.6667, 0.3538], ["Si", 0.8333, 0.1667, 0.3538], ["C", 0.1667, 0.6667, 0.3409], ["C", 0.3333, 0.0, 0.3409], ["C", 0.1667, 0.1667, 0.3409], ["C", 0.3333, 0.5, 0.3409], ["C", 0.5, 0.8333, 0.3409], ["C", 0.5, 0.3333, 0.3409], ["C", 0.6667, 0.6667, 0.3409], ["C", 0.8333, 0.0, 0.3409], ["C", 0.6667, 0.1667, 0.3409], ["C", 0.8333, 0.5, 0.3409], ["C", 0.0, 0.8333, 0.3409], ["C", 0.0, 0.3333, 0.3409], ["H", 0.1667, 0.6667, 0.3191], ["H", 0.3333, 0.0, 0.3191], ["H", 0.1667, 0.1667, 0.3191], ["H", 0.3333, 0.5, 0.3191], ["H", 0.5, 0.8333, 0.3191], ["H", 0.5, 0.3333, 0.3191], ["H", 0.6667, 0.6667, 0.3191], ["H", 0.8333, 0.0, 0.3191], ["H", 0.6667, 0.1667, 0.3191], ["H", 0.8333, 0.5, 0.3191], ["H", 0.0, 0.8333, 0.3191], ["H", 0.0, 0.3333, 0.3191], ["Si", 0.0002, 0.4955, 0.9977], ["Si", 0.1639, 0.8304, 0.9989], ["Si", 0.9743, 0.9876, 0.0005], ["Si", 0.1633, 0.3258, 0.9981], ["Si", 0.3359, 0.6635, 0.9978], ["Si", 0.3331, 0.1613, 0.9983], ["Si", 0.5007, 0.5045, 0.9996], ["Si", 0.704, 0.8492, 0.9986], ["Si", 0.4983, 0.9974, 0.0081], ["Si", 0.6635, 0.339, 0.9969], ["Si", 0.8321, 0.663, 0.0005], ["Si", 0.8291, 0.1658, 0.0006], ["C", 0.1691, 0.6654, 0.0111], ["C", 0.3301, 0.9954, 0.0134], ["C", 0.1614, 0.1578, 0.0107], ["C", 0.3314, 0.4975, 0.0117], ["C", 0.5096, 0.8335, 0.0091], ["C", 0.4975, 0.3346, 0.0116], ["C", 0.6683, 0.6679, 0.0128], ["C", 0.8327, 0.0116, 0.0173], ["C", 0.6624, 0.1706, 0.0122], ["C", 0.8339, 0.4967, 0.0119], ["C", 0.9987, 0.8307, 0.0126], ["C", 0.9997, 0.3317, 0.012], ["Si", 0.1663, 0.6653, 0.0503], ["Si", 0.3317, 0.9993, 0.0521], ["Si", 0.1649, 0.1647, 0.0502], ["Si", 0.332, 0.4987, 0.0506], ["Si", 0.5024, 0.8327, 0.0513], ["Si", 0.4997, 0.3342, 0.0505], ["Si", 0.6672, 0.6673, 0.0511], ["Si", 0.8338, 0.002, 0.0534], ["Si", 0.6666, 0.1688, 0.0518], ["Si", 0.8332, 0.499, 0.0506], ["Si", 0.9999, 0.8326, 0.0511], ["Si", 0.0004, 0.3327, 0.0506], ["C", 0.1667, 0.5, 0.0641], ["C", 0.3333, 0.8333, 0.0641], ["C", 0.1667, 1.0, 0.0641], ["C", 0.3333, 0.3333, 0.0641], ["C", 0.5, 0.6667, 0.0641], ["C", 0.5, 0.1667, 0.0641], ["C", 0.6667, 0.5, 0.0641], ["C", 0.8333, 0.8333, 0.0641], ["C", 0.6667, 1.0, 0.0641], ["C", 0.8333, 0.3333, 0.0641], ["C", 0.0, 0.6667, 0.0641], ["C", 0.0, 0.1667, 0.0641], ["Si", 0.1667, 0.5, 0.1028], ["Si", 0.3333, 0.8333, 0.1028], ["Si", 0.1667, 1.0, 0.1028], ["Si", 0.3333, 0.3333, 0.1028], ["Si", 0.5, 0.6667, 0.1028], ["Si", 0.5, 0.1667, 0.1028], ["Si", 0.6667, 0.5, 0.1028], ["Si", 0.8333, 0.8333, 0.1028], ["Si", 0.6667, 1.0, 0.1028], ["Si", 0.8333, 0.3333, 0.1028], ["Si", 0.0, 0.6667, 0.1028], ["Si", 0.0, 0.1667, 0.1028], ["C", 0.1667, 0.6667, 0.1157], ["C", 0.3333, 0.0, 0.1157], ["C", 0.1667, 0.1667, 0.1157], ["C", 0.3333, 0.5, 0.1157], ["C", 0.5, 0.8333, 0.1157], ["C", 0.5, 0.3333, 0.1157], ["C", 0.6667, 0.6667, 0.1157], ["C", 0.8333, 0.0, 0.1157], ["C", 0.6667, 0.1667, 0.1157], ["C", 0.8333, 0.5, 0.1157], ["C", 0.0, 0.8333, 0.1157], ["C", 0.0, 0.3333, 0.1157], ["Si", 0.1667, 0.6667, 0.1542], ["Si", 0.3333, 0.0, 0.1542], ["Si", 0.1667, 0.1667, 0.1542], ["Si", 0.3333, 0.5, 0.1542], ["Si", 0.5, 0.8333, 0.1542], ["Si", 0.5, 0.3333, 0.1542], ["Si", 0.6667, 0.6667, 0.1542], ["Si", 0.8333, 0.0, 0.1542], ["Si", 0.6667, 0.1667, 0.1542], ["Si", 0.8333, 0.5, 0.1542], ["Si", 0.0, 0.8333, 0.1542], ["Si", 0.0, 0.3333, 0.1542], ["C", 1.0, 0.5, 0.1669], ["C", 0.1667, 0.8333, 0.1669], ["C", 0.0, 0.0, 0.1669], ["C", 0.1667, 0.3333, 0.1669], ["C", 0.3333, 0.6667, 0.1669], ["C", 0.3333, 0.1667, 0.1669], ["C", 0.5, 0.5, 0.1669], ["C", 0.6667, 0.8333, 0.1669], ["C", 0.5, 1.0, 0.1669], ["C", 0.6667, 0.3333, 0.1669], ["C", 0.8333, 0.6667, 0.1669], ["C", 0.8333, 0.1667, 0.1669], ["Si", 1.0, 0.5, 0.2056], ["Si", 0.1667, 0.8333, 0.2056], ["Si", 0.0, 0.0, 0.2056], ["Si", 0.1667, 0.3333, 0.2056], ["Si", 0.3333, 0.6667, 0.2056], ["Si", 0.3333, 0.1667, 0.2056], ["Si", 0.5, 0.5, 0.2056], ["Si", 0.6667, 0.8333, 0.2056], ["Si", 0.5, 1.0, 0.2056], ["Si", 0.6667, 0.3333, 0.2056], ["Si", 0.8333, 0.6667, 0.2056], ["Si", 0.8333, 0.1667, 0.2056], ["C", 0.1667, 0.6667, 0.2185], ["C", 0.3333, 0.0, 0.2185], ["C", 0.1667, 0.1667, 0.2185], ["C", 0.3333, 0.5, 0.2185], ["C", 0.5, 0.8333, 0.2185], ["C", 0.5, 0.3333, 0.2185], ["C", 0.6667, 0.6667, 0.2185], ["C", 0.8333, 0.0, 0.2185], ["C", 0.6667, 0.1667, 0.2185], ["C", 0.8333, 0.5, 0.2185], ["C", 0.0, 0.8333, 0.2185], ["C", 0.0, 0.3333, 0.2185], ["H", 0.1667, 0.6667, 0.2403], ["H", 0.3333, 0.0, 0.2403], ["H", 0.1667, 0.1667, 0.2403], ["H", 0.3333, 0.5, 0.2403], ["H", 0.5, 0.8333, 0.2403], ["H", 0.5, 0.3333, 0.2403], ["H", 0.6667, 0.6667, 0.2403], ["H", 0.8333, 0.0, 0.2403], ["H", 0.6667, 0.1667, 0.2403], ["H", 0.8333, 0.5, 0.2403], ["H", 0.0, 0.8333, 0.2403], ["H", 0.0, 0.3333, 0.2403], ["O", 0.3506, 0.6795, 0.5938], ["Ti", 0.9042, 0.9011, 0.8315], ["N", 0.7496, 0.6561, 0.5939], ["Sr", 0.1402, 0.1629, 0.6204], ["O", 0.9373, 0.3009, 0.7406], ["Sr", 0.2114, 0.0686, 0.7542], ["O", 0.2533, 0.6488, 0.8168], ["O", 0.601, 0.1164, 0.7158], ["N", 0.6558, 0.3503, 0.9609], ["O", 0.519, 0.7752, 0.9184], ["O", 0.8986, 0.5604, 0.6465], ["O", 0.2624, 0.4737, 0.7237], ["Ti", 0.0313, 0.2184, 0.8325], ["O", 0.8282, 0.7622, 0.8053], ["O", 0.1646, 0.8424, 0.5962], ["O", 0.7293, 0.1269, 0.9041], ["Ti", 0.4309, 0.6029, 0.9332], ["Sr", 0.8498, 0.3071, 0.6211], ["O", 0.09, 0.6967, 0.8835], ["O", 0.3056, 0.1377, 0.7075], ["O", 0.1617, 0.8334, 0.9658], ["Ti", 0.6486, 0.8602, 0.6784], ["N", 0.5998, 0.002, 0.661], ["O", 0.7692, 0.4857, 0.8613], ["O", 0.9861, 0.8233, 0.739], ["Ti", 0.7392, 0.07, 0.8049], ["O", 0.5246, 0.5002, 0.9151], ["O", 0.5516, 0.2584, 0.665], ["Sr", 0.7485, 0.2478, 0.8632], ["O", 0.0008, 0.0758, 0.7316], ["O", 0.4926, 0.6981, 0.8498], ["N", 0.1422, 0.5858, 0.6776], ["O", 0.8366, 0.1397, 0.5924], ["Ti", 0.2651, 0.6307, 0.709], ["Ti", 0.9422, 0.5115, 0.6789], ["Sr", 0.6781, 0.8892, 0.6104], ["N", 0.7475, 0.0108, 0.7677], ["O", 0.5132, 0.5219, 0.9654], ["O", 0.6588, 0.3106, 0.5949], ["Ti", 0.9306, 0.1532, 0.7588], ["O", 0.1377, 0.0613, 0.9082], ["Sr", 0.652, 0.466, 0.6284], ["Ti", 0.8972, 0.6476, 0.8812], ["O", 0.3498, 0.6635, 0.9642], ["N", 0.8292, 0.0339, 0.8364], ["O", 0.9925, 0.5009, 0.5933], ["Ti", 0.6509, 0.1632, 0.681], ["Ti", 0.4695, 0.4621, 0.7817], ["O", 0.7189, 0.7802, 0.7107], ["Sr", 0.2129, 0.5508, 0.8654], ["Ti", 0.9147, 0.9035, 0.7039], ["Sr", 0.8076, 0.5274, 0.8128], ["O", 0.5879, 0.49, 0.7529], ["O", 0.9406, 0.5535, 0.77], ["Ti", 0.6746, 0.5112, 0.9446], ["Ti", 0.3594, 0.209, 0.6739], ["O", 0.2523, 0.0548, 0.6526], ["O", 0.8646, 0.0073, 0.6786], ["Sr", 0.1513, 0.4953, 0.7747], ["O", 0.2925, 0.2944, 0.781], ["N", 0.5834, 0.5766, 0.5929], ["N", 0.6973, 0.2258, 0.8072], ["O", 0.3478, 0.1417, 0.9662], ["Sr", 0.7114, 0.3149, 0.7506], ["N", 0.8953, 0.8085, 0.865], ["O", 0.1611, 0.3135, 0.9651], ["N", 0.098, 0.0579, 0.824], ["O", 0.6089, 0.718, 0.6542], ["O", 0.4592, 0.7584, 0.7021], ["Sr", 0.9711, 0.2832, 0.9356], ["O", 0.4677, 0.6391, 0.7842], ["Sr", 0.3873, 0.5275, 0.6223], ["Ti", 0.4978, 0.102, 0.8074], ["O", 0.3367, 0.1907, 0.5946], ["Sr", 0.1815, 0.9705, 0.8698], ["Sr", 0.9853, 0.8685, 0.9399], ["O", 0.9956, 0.8342, 0.6808], ["Sr", 0.1617, 0.6658, 0.9353], ["N", 0.8432, 0.9054, 0.9732], ["Sr", 0.4921, 0.9174, 0.7497], ["Sr", 0.166, 0.6591, 0.6216], ["Sr", 0.7495, 0.7722, 0.7618], ["Sr", 0.048, 0.2712, 0.698], ["O", 0.3994, 0.1407, 0.836], ["O", 0.5403, 0.43, 0.8119], ["O", 0.3272, 0.3552, 0.6647], ["Sr", 0.301, 0.2656, 0.9332], ["O", 0.5276, 0.9778, 0.5913], ["Ti", 0.2874, 0.2216, 0.8198], ["N", 0.5262, 0.9381, 0.8092], ["O", 0.1761, 0.3583, 0.5951], ["O", 0.9728, 0.9782, 0.5942], ["Ti", 0.4431, 0.7333, 0.8165], ["Sr", 0.5283, 0.4948, 0.8633], ["Sr", 0.7044, 0.903, 0.8856], ["O", 0.856, 0.3086, 0.6748], ["O", 0.8006, 0.1507, 0.9681], ["Sr", 0.5071, 0.5373, 0.7067], ["O", 0.0029, 0.4862, 0.9646], ["N", 0.2036, 0.721, 0.7349], ["Sr", 0.9545, 0.8011, 0.6265], ["N", 0.2487, 0.3379, 0.8399], ["O", 0.9885, 0.2379, 0.7948], ["O", 0.2584, 0.507, 0.9145], ["O", 0.9935, 0.3358, 0.8531], ["O", 0.8161, 0.6445, 0.9672], ["Sr", 0.2332, 0.8888, 0.69], ["Ti", 0.0029, 0.6607, 0.7395], ["Sr", 0.5876, 0.0934, 0.944], ["O", 0.8752, 0.5352, 0.7128], ["O", 0.4382, 0.0975, 0.7722], ["O", 0.8284, 0.6153, 0.9156], ["Sr", 0.4401, 0.0775, 0.6194]]}, "definitions": "The barrier for holes is the channel's valence edge less the insulator's, and that for electrons is the insulator's conduction edge less the channel's. By our own rule, the glass's valence edge passes over one filled level for every 20 anions, which in oxides usually puts it 0.2 to 0.7 eV under the highest, and with nitrogen can put it further. Its conduction edge passes over up to as many empty levels that are spread over fewer than ten atoms.", "run_times": ["r²SCAN and HSE06 on the channel's crystal (8 atoms): 8 s on 16 vCPUs (Intel Xeon).", "melt, quench and vibrations of the glass with PET-MAD, 6 runs (102 atoms): 1,226 to 2,129 s each on 4 vCPUs (AMD EPYC, Intel Xeon).", "r²SCAN relaxation of the glass in the DFT code, 6 runs (102 atoms): 245 to 1,221 s each on 16 vCPUs (Intel Xeon).", "levels of the glass in the DFT code, once with HSE06 and twice with dielectric-dependent PBE0, 6 runs (102 atoms): 461 to 1,799 s each on 16 vCPUs (Intel Xeon).", "melt and quench of the insulator on the channel with PET-MAD, 10 runs (281 atoms): 796 to 1,442 s each on 16 vCPUs (AMD EPYC, Intel Xeon).", "r²SCAN relaxation of the stack in the DFT code, 10 runs (377 atoms): 291 to 972 s each on 16 vCPUs (Intel Xeon)."]}